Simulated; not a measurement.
{"material": "amorphous SiO₂/largely crystalline HfO₂ with an oxide layer of 75% Y and 25% Ti", "family": "dipole layers between amorphous silica and largely crystalline hafnia", "design": {"dopant": "Ti", "codopant": "Y", "share": 75}, "added_cations_1e14_per_cm2": {"Ti": 1.81, "Y": 5.44}, "method": "Learned potentials made this structure. NEP89 quenched the two films, and PET-MAD relaxed them, and then, with every mass set to 25 u, melted the middle of the stack at 5000 K, held it at 3200 K for 4.5 ps, cooled it to 1400 K in 9 ps and then to 100 K, and relaxed it. r²SCAN at 500 eV (PAW, Γ point, dipole correction) then relaxed it for up to 12 steps, towards 0.12 eV/Å. Atoms tagged 0 stayed where the potentials put them, and those tagged 2 moved as one body. The undoped stacks' and crystalline oxides' values were calculated beforehand in the DFT code, with the same PAW files. A threshold shift is the vacuum step of a blank, which is the same stack with a layer of HfO₂, less this stack's.", "check_against_measurements": "This method missed its check: for six elements, differences between mean shifts were 0.32 V off, where 0.25 was allowed and predicting no change gives 0.44. That supports a large change's direction, and not its size. The other quantities are unchecked. Measured with Ti alone, in other stacks: about +0.25 V for 1 nm of its oxide (Maeng et al., Applied Physics Letters 96, 082905, 2010). Measured with Y alone, in other stacks: −0.14 V for 0.1 nm of its oxide, and −0.22 V for 0.7 nm (Zheng et al., IEEE Transactions on Electron Devices, 2022).", "limits": "There is no silicon channel, gate metal or fixed charge, and the layer was put at the interface by hand. The potentials have no explicit long-range electrostatics. PET-MAD's energies favour large dipoles more than r²SCAN's do, so it probably exaggerates differences between layers. The slab's free faces can set its gap. The melt's height is fixed by an assumed volume for each oxide, which the added thickness mostly repeats.", "note": "This is one small glass. Its step scatters from glass to glass by 0.6 to 1.2 V, depending on the layer, so only the mean of many is a prediction. A state's shares are as the DFT code divides it among the atoms, and another division would give other shares.", "zero_of_the_shifts": "The blank only adds HfO₂ to HfO₂, which should shift nothing, yet its vacuum step lies 0.26 ± 0.05 V from that of the stack with no layer, for an unknown cause. So the zero of these shifts is unsure by about that much, and those from the blank were mostly more negative than the measured ones. This layer's mean shift is negative from the blank and positive from the stack with no layer, so the calculation doesn't show which way it moves a threshold.", "threshold_shift_of_all_cells_V": {"mean": -0.217, "standard_error": 0.07, "cells": 128, "mean_from_the_stack_with_no_layer": 0.047}, "r2SCAN": {"vacuum_step_hafnia_less_silica_eV": -1.378, "slab_gap_eV": 3.74, "highest_filled_state_shares": {"O": 0.94, "Si": 0.0, "Hf": 0.01, "Y": 0.04, "Ti": 0.01}, "lowest_empty_state_shares": {"O": 0.24, "Si": 0.0, "Hf": 0.05, "Y": 0.02, "Ti": 0.69}, "threshold_shift_V": 0.494, "largest_force_left_eV_per_angstrom": 0.112, "dopants": {"Ti": {"effective_coordination_number": 4.24, "oxygen_bond_angstrom": 1.868, "share_of_its_oxygens_on_Si": 0.33, "share_of_its_oxygens_on_Hf": 0.44}, "Y": {"effective_coordination_number": 4.75, "oxygen_bond_angstrom": 2.255, "share_of_its_oxygens_on_Si": 0.33, "share_of_its_oxygens_on_Hf": 0.52}}, "Si_O_Si_bridges": 42, "oxygens_on_one_Si": 12, "O_O_bonds": 0}, "structure_from_the_learned_potentials": {"cell_angstrom": [10.5, 10.5, 29.0], "elements": "O Si O O O O Si O O O Si O O Si O O Si Si Si O O Si O O O Si Si O Si O O O Si O O Si Si O O Si O Si O Si O O O O Si Si O O Si O O Si O O Si O O O O O O O Si O O O Si O O O Hf O O O O O Hf O O Hf O O Hf O O O Hf O O O Hf O O O Hf O Hf O O O O O O O O O O O Hf O O Hf Hf Hf O O Hf O O Hf Hf Hf Hf Hf Hf Hf O O O Hf Hf Hf O O O O O O Hf O O Y O Y Y O Ti O O Y O O O Y O O Ti O O O Y", "tags": "010010001011001101110100101100110100100110001000000100100001011101101111112212221112112212212112212111222112122222112122222121222111111121111212111111111111111111111", "positions_angstrom": [[7.891, 5.193, 6.299], [9.223, 1.749, 10.382], [6.822, 0.282, 8.029], [1.609, 0.13, 7.98], [1.879, 1.461, 10.252], [0.536, 1.276, 5.858], [8.693, 3.921, 6.964], [8.406, 7.182, 8.001], [6.18, 10.314, 12.596], [0.491, 7.145, 7.893], [8.94, 4.67, 10.075], [7.73, 1.866, 9.833], [2.058, 3.404, 5.35], [9.74, 7.282, 8.939], [9.806, 6.053, 10.013], [7.245, 9.117, 9.85], [4.563, 2.6, 8.238], [4.911, 10.4, 11.642], [2.98, 3.597, 15.26], [7.52, 5.175, 10.65], [5.439, 8.671, 7.733], [8.606, 9.3, 10.727], [3.94, 5.146, 5.211], [1.858, 6.798, 5.62], [5.055, 5.444, 9.606], [4.308, 0.776, 5.909], [5.968, 5.478, 10.97], [2.543, 2.006, 15.398], [6.03, 9.64, 8.883], [7.02, 7.79, 5.826], [9.139, 0.317, 11.195], [3.95, 1.174, 11.929], [7.302, 1.797, 8.295], [9.791, 8.664, 9.777], [4.41, 7.724, 5.465], [0.564, 7.515, 6.297], [1.42, 1.008, 16.074], [9.622, 7.086, 5.669], [4.414, 2.258, 5.161], [3.117, 2.222, 10.989], [10.382, 1.442, 15.739], [1.221, 1.483, 8.782], [6.127, 2.892, 8.336], [3.434, 6.524, 5.947], [5.558, 4.562, 12.203], [3.928, 3.719, 7.283], [5.436, 10.142, 5.552], [4.317, 1.161, 7.501], [8.194, 6.815, 6.42], [3.628, 3.622, 5.694], [8.135, 2.38, 7.011], [3.734, 7.646, 9.914], [0.884, 2.815, 6.279], [3.536, 6.479, 7.557], [10.135, 1.469, 9.08], [1.424, 10.497, 6.358], [8.848, 4.271, 8.524], [2.868, 0.084, 5.621], [5.616, 8.594, 6.116], [9.508, 3.317, 10.885], [0.703, 9.109, 6.039], [5.726, 7.068, 11.542], [2.575, 3.389, 11.93], [5.004, 10.228, 10.012], [10.112, 3.799, 6.19], [4.013, 2.687, 9.736], [3.64, 6.179, 9.156], [1.507, 2.741, 7.795], [8.455, 8.346, 12.016], [0.505, 5.579, 12.247], [4.164, 7.583, 11.468], [2.439, 5.436, 9.973], [6.65, 6.29, 20.064], [10.278, 8.303, 18.975], [10.101, 0.591, 22.31], [8.353, 9.975, 22.023], [3.114, 7.309, 16.167], [6.601, 9.653, 23.835], [8.352, 7.252, 21.831], [8.349, 2.002, 21.824], [6.675, 4.956, 18.402], [10.099, 5.969, 20.203], [4.829, 6.19, 18.072], [4.85, 8.506, 23.412], [5.204, 3.792, 19.075], [8.132, 3.498, 18.321], [1.35, 8.507, 23.416], [1.349, 4.729, 22.026], [5.344, 7.059, 14.535], [4.85, 9.976, 22.02], [8.35, 3.253, 23.41], [6.487, 0.985, 20.153], [8.351, 4.727, 22.023], [0.242, 3.086, 19.02], [8.548, 7.438, 19.738], [3.102, 1.96, 23.779], [3.105, 7.212, 23.788], [8.098, 6.192, 14.23], [6.6, 5.84, 22.314], [1.362, 5.856, 18.149], [8.797, 2.49, 16.543], [8.992, 8.996, 14.487], [4.848, 4.728, 22.024], [6.597, 7.212, 23.783], [6.599, 1.961, 23.777], [2.876, 3.0, 19.441], [10.149, 0.592, 20.186], [4.846, 7.253, 21.828], [3.147, 0.645, 20.205], [4.848, 2.002, 21.823], [10.097, 1.959, 23.782], [1.35, 9.977, 22.023], [3.1, 0.591, 22.308], [1.347, 7.255, 21.833], [1.26, 7.352, 14.316], [4.694, 1.787, 19.535], [8.352, 8.505, 23.414], [3.355, 4.692, 18.62], [3.099, 9.653, 23.836], [1.347, 2.004, 21.826], [4.849, 3.253, 23.409], [10.102, 9.652, 23.839], [10.098, 7.21, 23.792], [10.022, 4.729, 18.42], [10.1, 5.843, 22.317], [1.328, 7.312, 19.684], [1.348, 3.255, 23.412], [6.602, 0.59, 22.308], [3.099, 5.843, 22.316], [8.279, 0.496, 19.447], [7.298, 7.907, 16.296], [3.13, 5.963, 20.175], [2.892, 8.434, 19.538], [5.186, 7.859, 16.521], [4.654, 7.563, 19.677], [1.387, 1.546, 19.565], [6.599, 4.401, 23.837], [7.748, 9.152, 19.428], [8.422, 6.163, 18.162], [4.902, 1.415, 17.649], [8.612, 0.662, 17.516], [10.1, 4.4, 23.839], [1.523, 6.111, 15.89], [3.098, 4.401, 23.839], [4.92, 9.555, 15.382], [6.005, 5.0, 14.249], [7.239, 2.299, 15.446], [6.951, 8.589, 13.761], [5.28, 1.333, 15.641], [2.793, 4.342, 16.715], [8.316, 6.414, 16.083], [4.547, 3.425, 14.919], [2.109, 4.688, 14.434], [9.863, 7.165, 13.241], [3.99, 9.07, 12.16], [3.192, 6.692, 12.401], [10.1, 7.041, 16.207], [3.001, 8.572, 14.337], [6.821, 5.187, 16.405], [1.538, 0.892, 17.684], [2.12, 5.189, 11.831], [1.562, 10.002, 15.453], [9.835, 4.367, 16.442], [5.304, 8.741, 18.289], [9.859, 9.408, 16.276]]}, "structure_after_r2SCAN": {"cell_angstrom": [10.5, 10.5, 29.0], "elements": "O Si O O O O Si O O O Si O O Si O O Si Si Si O O Si O O O Si Si O Si O O O Si O O Si Si O O Si O Si O Si O O O O Si Si O O Si O O Si O O Si O O O O O O O Si O O O Si O O O Hf O O O O O Hf O O Hf O O Hf O O O Hf O O O Hf O O O Hf O Hf O O O O O O O O O O O Hf O O Hf Hf Hf O O Hf O O Hf Hf Hf Hf Hf Hf Hf O O O Hf Hf Hf O O O O O O Hf O O Y O Y Y O Ti O O Y O O O Y O O Ti O O O Y", "tags": "010010001011001101110100101100110100100110001000000100100001011101101111112212221112112212212112212111222112122222112122222121222111111121111212111111111111111111111", "positions_angstrom": [[7.891, 5.193, 6.299], [9.229, 1.755, 10.371], [6.822, 0.282, 8.029], [1.609, 0.13, 7.98], [1.884, 1.439, 10.247], [0.536, 1.276, 5.858], [8.693, 3.921, 6.964], [8.406, 7.182, 8.001], [6.226, 10.401, 12.584], [0.491, 7.145, 7.893], [8.963, 4.662, 10.073], [7.732, 1.874, 9.831], [2.058, 3.404, 5.35], [9.74, 7.282, 8.939], [9.805, 6.065, 10.02], [7.244, 9.121, 9.843], [4.563, 2.6, 8.238], [4.963, 10.437, 11.619], [3.031, 3.58, 14.954], [7.542, 5.142, 10.66], [5.439, 8.671, 7.733], [8.622, 9.323, 10.685], [3.94, 5.146, 5.211], [1.858, 6.798, 5.62], [5.133, 5.476, 9.466], [4.308, 0.776, 5.909], [5.972, 5.453, 10.864], [2.508, 2.025, 15.041], [6.03, 9.64, 8.883], [7.02, 7.79, 5.826], [9.159, 0.322, 11.176], [3.962, 1.171, 11.928], [7.302, 1.797, 8.295], [9.804, 8.686, 9.739], [4.41, 7.724, 5.465], [0.564, 7.515, 6.297], [1.39, 1.042, 15.73], [9.622, 7.086, 5.669], [4.414, 2.258, 5.161], [3.116, 2.209, 10.98], [10.371, 1.481, 15.363], [1.221, 1.483, 8.782], [6.127, 2.892, 8.336], [3.434, 6.524, 5.947], [5.448, 4.512, 12.028], [3.928, 3.719, 7.283], [5.436, 10.142, 5.552], [4.317, 1.161, 7.501], [8.194, 6.815, 6.42], [3.628, 3.622, 5.694], [8.135, 2.38, 7.011], [3.77, 7.654, 9.876], [0.884, 2.815, 6.279], [3.536, 6.479, 7.557], [10.132, 1.48, 9.064], [1.424, 10.497, 6.358], [8.848, 4.271, 8.524], [2.868, 0.084, 5.621], [5.616, 8.594, 6.116], [9.527, 3.312, 10.881], [0.703, 9.109, 6.039], [5.764, 7.031, 11.481], [2.553, 3.347, 11.93], [5.024, 10.273, 9.995], [10.112, 3.799, 6.19], [4.011, 2.688, 9.734], [3.67, 6.175, 9.139], [1.507, 2.741, 7.795], [8.459, 8.347, 11.947], [0.525, 5.528, 12.198], [4.213, 7.576, 11.419], [2.53, 5.416, 10.01], [6.694, 6.242, 19.769], [10.348, 8.23, 18.563], [10.137, 0.54, 21.992], [8.39, 9.924, 21.705], [3.113, 7.326, 15.982], [6.638, 9.602, 23.517], [8.388, 7.201, 21.513], [8.385, 1.951, 21.506], [6.73, 4.865, 18.134], [10.137, 5.965, 19.894], [4.879, 6.106, 17.769], [4.886, 8.455, 23.094], [5.244, 3.713, 18.771], [8.19, 3.41, 18.07], [1.386, 8.456, 23.098], [1.386, 4.678, 21.708], [5.392, 6.95, 14.398], [4.886, 9.925, 21.703], [8.386, 3.202, 23.092], [6.506, 0.915, 19.844], [8.387, 4.676, 21.706], [0.28, 3.084, 18.854], [8.58, 7.418, 19.422], [3.138, 1.909, 23.462], [3.141, 7.161, 23.47], [8.101, 6.165, 14.002], [6.637, 5.79, 21.997], [1.409, 5.796, 17.86], [8.824, 2.484, 16.213], [8.974, 8.96, 14.408], [4.884, 4.677, 21.706], [6.633, 7.162, 23.465], [6.636, 1.91, 23.46], [2.928, 2.924, 19.095], [10.198, 0.534, 19.872], [4.883, 7.202, 21.51], [3.177, 0.579, 19.879], [4.884, 1.951, 21.506], [10.133, 1.908, 23.465], [1.386, 9.926, 21.705], [3.136, 0.54, 21.991], [1.383, 7.204, 21.516], [1.281, 7.378, 14.129], [4.732, 1.705, 19.183], [8.388, 8.454, 23.096], [3.401, 4.627, 18.31], [3.135, 9.602, 23.518], [1.383, 1.953, 21.508], [4.885, 3.202, 23.092], [10.138, 9.601, 23.521], [10.134, 7.159, 23.474], [10.076, 4.681, 18.151], [10.136, 5.792, 22.0], [1.377, 7.266, 19.368], [1.385, 3.204, 23.094], [6.638, 0.539, 21.99], [3.135, 5.792, 21.998], [8.332, 0.562, 19.14], [7.286, 7.825, 16.094], [3.152, 5.889, 19.864], [2.95, 8.359, 19.208], [5.179, 7.818, 16.294], [4.699, 7.464, 19.395], [1.426, 1.505, 19.26], [6.636, 4.35, 23.52], [7.924, 9.182, 19.074], [8.459, 6.095, 17.894], [4.972, 1.357, 17.296], [8.678, 0.669, 17.209], [10.136, 4.349, 23.522], [1.566, 6.091, 15.653], [3.134, 4.35, 23.522], [4.958, 9.502, 15.142], [6.089, 4.919, 14.034], [7.271, 2.334, 15.103], [6.952, 8.541, 13.651], [5.368, 1.29, 15.265], [2.8, 4.301, 16.412], [8.334, 6.374, 15.852], [4.597, 3.372, 14.67], [2.244, 4.752, 14.134], [9.879, 7.161, 13.124], [4.105, 9.07, 12.106], [3.211, 6.754, 12.368], [10.122, 6.957, 15.932], [2.984, 8.615, 14.157], [6.919, 5.055, 16.155], [1.489, 0.93, 17.343], [2.17, 5.173, 11.883], [1.546, 10.019, 15.17], [9.912, 4.301, 16.186], [5.419, 8.656, 18.081], [9.931, 9.365, 16.158]]}, "run_times": ["melt and quench of 2 cells with the learned potential PET-MAD, 64 runs (165 atoms): 2,120 to 9,281 s each on 4 vCPUs (AMD EPYC, Intel Xeon).", "r²SCAN relaxation, 128 runs (165 atoms): 113 to 1,138 s each on 16 vCPUs (AMD EPYC, Intel Xeon).", "HSE06 single point, 4 runs (165 atoms): 720 to 931 s each on 16 vCPUs (Intel Xeon)."]}